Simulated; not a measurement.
{"formula": "BaZnFeF7", "space_group": "P2_1/c", "property": "band gap and magnetic moments under pressure", "method": {"name": "r²SCAN+U (U = 2.5 eV on Fe), from cells of slightly less and more volume with the shape and atoms relaxed, at 0 K", "program": "dft", "known_error": "In our tests of r²SCAN on nine mostly stiff crystals without moments, the gap's dE/d ln V was on average 1.0 eV from the measured one and its dE/dP 7 meV per GPa, though a soft crystal's error per GPa can be many times that, and those tests say nothing of a magnet's slopes."}, "notes": ["The remaining notes are on the crystal's structure and ground state.", "In our tests on five chlorides and bromides, the gap in r²SCAN with a U was up to 1.5 eV too narrow. We have tested no fluoride, whose gap may be several eV too narrow.", "r²SCAN+U can choose the wrong magnetic order, or give one to a crystal that really has none."], "caution": "The crystal's structure or ground state is in some doubt; see the notes after the results.", "values": {"gap_slope_with_pressure_meV_per_GPa": -20.8, "gap_slope_with_log_volume_eV": 1.34, "least_direct_gap_slope_with_log_volume_eV": 1.29, "log_moment_slope_with_log_volume": 0.0, "hydrostatic_bulk_modulus_GPa": 64.6}, "structure": {"cell": {"a": 5.573, "b": 9.926, "c": 9.554, "beta": 92.85}, "sites": [["Ba", "4e", 0.2394, 0.1813, 0.0015], ["Zn", "4e", 0.2006, 0.6027, 0.8102], ["Fe", "4e", 0.3028, 0.609, 0.1877], ["F", "4e", 0.0239, 0.7095, 0.247], ["F", "4e", 0.1104, 0.5412, 0.6255], ["F", "4e", 0.1338, 0.0509, 0.6278], ["F", "4e", 0.2433, 0.6917, 0.001], ["F", "4e", 0.3864, 0.0572, 0.3783], ["F", "4e", 0.3904, 0.5404, 0.367], ["F", "4e", 0.4779, 0.7222, 0.7474]], "relaxed_in": "r²SCAN+U (U = 2.5 eV on Fe)", "starting_structure": "a measured one from the Crystallography Open Database"}, "ground_state": {"method": "r²SCAN+U", "program": "dft", "energy_above_hull_meV_per_atom": 0, "band_gap_eV": 3.5, "magnetic_order": "antiferromagnetic", "kind_of_order_is_decided_in_this_method": false}, "notes_on_the_results": {"notes": ["With 2% less and more volume (steps of 0.02 in ln V), and the shape and atoms relaxed, in the same magnetic order, the pressure changes by +1.38 and −1.21 GPa, which is a bulk modulus of 64.6 GPa. Each 1% of volume changes a by 0.44%, b by 0.28% and c by 0.28%, and the angles too.", "The r²SCAN+U gap changes by −26 meV when squeezed and by +28 meV when stretched, so dE/d ln V is 1.34 eV and dE/dP is −20.8 meV per GPa.", "The least direct gap changes by −25 meV when squeezed and by +26 meV when stretched, so its dE/d ln V is 1.29 eV and its dE/dP is −20.0 meV per GPa.", "The integral of the spin density's size, which is 0.50 μB per atom, changes by 0.00% when squeezed and by 0.00% when stretched, so d ln m/d ln V is 0.00.", "The remaining notes are on the crystal's structure and ground state.", "The magnetic order is undecided, since the lowest states are too close to rank with confidence."]}, "run_times": {"this_property": ["r²SCAN+U relaxation in a fixed cell, 9 runs (40 atoms, 84 k-points, spin-polarised): from 2.4 min (2 steps) to 5.2 min (5 steps) on 16 vCPUs (AMD EPYC), summing to 30 min.", "r²SCAN+U single point with band energies, 3 runs (40 atoms, 84 k-points, bands at 74 k-points, spin-polarised): 3.0 to 3.5 min each on 16 vCPUs (AMD EPYC), summing to 9.8 min.", "Together these used 11 vCPU-hours."]}}